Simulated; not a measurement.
{"material": "amorphous Dy₁O₁.₀₉N₀.₂₇ on GaN", "family": "amorphous insulators on GaN and silicon carbide", "design": {"channel": "GaN", "host": "Dy", "guest": null, "share": 0.2, "nitrogen": 0.2}, "what": "one periodic stack of amorphous Dy₁O₁.₀₉N₀.₂₇ and GaN(0001), with two interfaces", "formula": "Dy44Ga120H18N134O54", "method": "Quenched from the melt with the learned potential PET-MAD, and partly relaxed in r²SCAN (our DFT code) with the channel's inner planes held. The barriers use this stack's line-up, HSE06 edges for the channel, and dielectric-dependent PBE0 edges for the vibrating glass. The channel is two mirrored halves, whose backs are capped with hydrogen and face each other across a gap.", "check_against_measurements": {"summary": "Barriers for holes were compared with 18 photoemission values from three groups, mostly of simple oxides on GaN. A change of insulator within one group's values was 0.63 eV off, against 1.03 eV for predicting no change, but among the metal oxides alone it was hardly better than predicting no change. Barriers for electrons failed the same check (1.6 eV off, no better than no change), and oxynitrides, the interface's own dipole and the other properties are unchecked.", "properties": {"barrier for holes": {"bar": "missed, with an error in a change of 0.63 eV, where 0.5 was allowed and predicting no change gives 1.03", "least_change_taken_as_resolved": "0.65 eV"}}, "failed": {"barrier for electrons": "an error in a change of 1.63 eV, against a bar of 0.50 and 1.60 for predicting no change"}}, "known_limit": "Against 12 measured cases on GaN and SiC, ten of this method's conduction edges were within about 0.8 eV, as often high as low. MgO's was about 3 eV too low, and that of an oxide of Al and Ti 1.5 eV too high. So a change in the barrier for electrons between insulators was no better than predicting none. Where our DFT code holds a lanthanide's 4f shell in the core, it uses pslibrary's PAW files with an added f projector. That projector was set by agreement with VASP, so a repeat in VASP isn't wholly independent.", "caveats": ["The learned potential treated Dy as Y. DFT has Dy with its 4f shell in the core, so the edges leave out any 4f levels.", "By our own rule, a cell is partly crystallised if its cations' strongest Bragg peak is over half a perfect crystal's. Glassy ones have 0.15 to 0.4 of it, and some lie between.", "The hybrid's gaps of these glasses can miss those of real films by about 2 eV either way. Silica's is 9.9 eV against a measured 8.9 (Afanas'ev and Stesmans, 2000), and MgO's barriers on GaN are 2.3 eV for holes and 0.1 for electrons, against a measured 1.2 and 2.8 (Supardan and colleagues, 2019)."], "quench_ps": 13.8, "partly_crystallised": false, "strongest_bragg_peak_of_the_cations": 0.264, "barriers_ev": {"electrons": 1.152, "holes": -0.58}, "r2scan_gap_at_one_k_point_ev": 0.878, "largest_force_left_ev_angstrom": 0.022, "structure_from_learned_potential": {"lattice_angstrom": [[9.567, 5.524, 0.0], [-9.567, 5.524, 0.0], [0.0, 0.0, 48.102]], "sites_fractional": [["Ga", 0.0091, 0.5089, 0.5862], ["Ga", 0.1778, 0.839, 0.5836], ["Ga", 0.9964, 0.0049, 0.5852], ["Ga", 0.1629, 0.337, 0.5849], ["Ga", 0.3351, 0.6698, 0.5827], ["Ga", 0.3355, 0.1672, 0.5761], ["Ga", 0.5019, 0.5018, 0.5843], ["Ga", 0.6661, 0.8436, 0.5765], ["Ga", 0.5234, 0.0053, 0.585], ["Ga", 0.6719, 0.3387, 0.5844], ["Ga", 0.8379, 0.6781, 0.585], ["Ga", 0.8183, 0.1529, 0.5839], ["N", 0.1723, 0.6728, 0.5689], ["N", 0.3489, 0.0056, 0.5708], ["N", 0.1675, 0.1694, 0.5709], ["N", 0.3339, 0.5001, 0.5706], ["N", 0.4973, 0.835, 0.5677], ["N", 0.504, 0.3369, 0.5703], ["N", 0.6674, 0.6722, 0.5709], ["N", 0.837, 0.0031, 0.5674], ["N", 0.6693, 0.1771, 0.5686], ["N", 0.8357, 0.5082, 0.5718], ["N", 0.008, 0.842, 0.5713], ["N", 0.9915, 0.329, 0.5721], ["Ga", 0.1667, 0.6668, 0.5291], ["Ga", 0.3354, 0.9984, 0.529], ["Ga", 0.1646, 0.1671, 0.5291], ["Ga", 0.3331, 0.4999, 0.5298], ["Ga", 0.4977, 0.8332, 0.5278], ["Ga", 0.5028, 0.3354, 0.5287], ["Ga", 0.6673, 0.6664, 0.5291], ["Ga", 0.8353, 0.0021, 0.5276], ["Ga", 0.6668, 0.168, 0.5289], ["Ga", 0.8345, 0.5011, 0.5305], ["Ga", 0.0011, 0.8345, 0.5302], ["Ga", 0.998, 0.333, 0.5306], ["N", 0.0, 0.5, 0.516], ["N", 0.1667, 0.8333, 0.516], ["N", 0.0, 0.0, 0.516], ["N", 0.1667, 0.3333, 0.516], ["N", 0.3333, 0.6667, 0.516], ["N", 0.3333, 0.1667, 0.516], ["N", 0.5, 0.5, 0.516], ["N", 0.6667, 0.8333, 0.516], ["N", 0.5, 0.0, 0.516], ["N", 0.6667, 0.3333, 0.516], ["N", 0.8333, 0.6667, 0.516], ["N", 0.8333, 0.1667, 0.516], ["Ga", 0.0, 0.5, 0.4753], ["Ga", 0.1667, 0.8333, 0.4753], ["Ga", 0.0, 0.0, 0.4753], ["Ga", 0.1667, 0.3333, 0.4753], ["Ga", 0.3333, 0.6667, 0.4753], ["Ga", 0.3333, 0.1667, 0.4753], ["Ga", 0.5, 0.5, 0.4753], ["Ga", 0.6667, 0.8333, 0.4753], ["Ga", 0.5, 0.0, 0.4753], ["Ga", 0.6667, 0.3333, 0.4753], ["Ga", 0.8333, 0.6667, 0.4753], ["Ga", 0.8333, 0.1667, 0.4753], ["N", 0.1667, 0.6667, 0.462], ["N", 0.3333, 1.0, 0.462], ["N", 0.1667, 0.1667, 0.462], ["N", 0.3333, 0.5, 0.462], ["N", 0.5, 0.8333, 0.462], ["N", 0.5, 0.3333, 0.462], ["N", 0.6667, 0.6667, 0.462], ["N", 0.8333, 1.0, 0.462], ["N", 0.6667, 0.1667, 0.462], ["N", 0.8333, 0.5, 0.462], ["N", 0.0, 0.8333, 0.462], ["N", 1.0, 0.3333, 0.462], ["Ga", 0.1667, 0.6667, 0.4213], ["Ga", 0.3333, 1.0, 0.4213], ["Ga", 0.1667, 0.1667, 0.4213], ["Ga", 0.3333, 0.5, 0.4213], ["Ga", 0.5, 0.8333, 0.4213], ["Ga", 0.5, 0.3333, 0.4213], ["Ga", 0.6667, 0.6667, 0.4213], ["Ga", 0.8333, 1.0, 0.4213], ["Ga", 0.6667, 0.1667, 0.4213], ["Ga", 0.8333, 0.5, 0.4213], ["Ga", 0.0, 0.8333, 0.4213], ["Ga", 1.0, 0.3333, 0.4213], ["N", 0.0, 0.5, 0.408], ["N", 0.1667, 0.8333, 0.408], ["N", 0.0, 0.0, 0.408], ["N", 0.1667, 0.3333, 0.408], ["N", 0.3333, 0.6667, 0.408], ["N", 0.3333, 0.1667, 0.408], ["N", 0.5, 0.5, 0.408], ["N", 0.6667, 0.8333, 0.408], ["N", 0.5, 0.0, 0.408], ["N", 0.6667, 0.3333, 0.408], ["N", 0.8333, 0.6667, 0.408], ["N", 0.8333, 0.1667, 0.408], ["Ga", 0.0, 0.5, 0.3673], ["Ga", 0.1667, 0.8333, 0.3673], ["Ga", 0.0, 0.0, 0.3673], ["Ga", 0.1667, 0.3333, 0.3673], ["Ga", 0.3333, 0.6667, 0.3673], ["Ga", 0.3333, 0.1667, 0.3673], ["Ga", 0.5, 0.5, 0.3673], ["Ga", 0.6667, 0.8333, 0.3673], ["Ga", 0.5, 0.0, 0.3673], ["Ga", 0.6667, 0.3333, 0.3673], ["Ga", 0.8333, 0.6667, 0.3673], ["Ga", 0.8333, 0.1667, 0.3673], ["N", 0.1667, 0.6667, 0.354], ["N", 0.3333, 1.0, 0.354], ["N", 0.1667, 0.1667, 0.354], ["N", 0.3333, 0.5, 0.354], ["N", 0.5, 0.8333, 0.354], ["N", 0.5, 0.3333, 0.354], ["N", 0.6667, 0.6667, 0.354], ["N", 0.8333, 1.0, 0.354], ["N", 0.6667, 0.1667, 0.354], ["N", 0.8333, 0.5, 0.354], ["N", 0.0, 0.8333, 0.354], ["N", 1.0, 0.3333, 0.354], ["H", 0.3333, 1.0, 0.3328], ["H", 0.1667, 0.1667, 0.3328], ["H", 0.3333, 0.5, 0.3328], ["H", 0.5, 0.8333, 0.3328], ["H", 0.6667, 0.6667, 0.3328], ["H", 0.6667, 0.1667, 0.3328], ["H", 0.8333, 0.5, 0.3328], ["H", 0.0, 0.8333, 0.3328], ["H", 1.0, 0.3333, 0.3328], ["Ga", 0.9982, 0.5052, 0.9972], ["Ga", 0.1674, 0.8308, 0.0078], ["Ga", 0.9961, 0.9905, 0.9997], ["Ga", 0.1675, 0.3263, 0.9977], ["Ga", 0.3276, 0.6582, 0.999], ["Ga", 0.334, 0.1654, 0.0078], ["Ga", 0.5014, 0.5018, 0.0075], ["Ga", 0.6637, 0.8291, 0.9995], ["Ga", 0.506, 0.9967, 0.9967], ["Ga", 0.667, 0.3333, 0.997], ["Ga", 0.8243, 0.6549, 0.9998], ["Ga", 0.8377, 0.1651, 0.9985], ["N", 0.1666, 0.6641, 0.0143], ["N", 0.3381, 0.9992, 0.0126], ["N", 0.1636, 0.1592, 0.0137], ["N", 0.3296, 0.4928, 0.0136], ["N", 0.495, 0.8275, 0.0127], ["N", 0.5005, 0.3329, 0.014], ["N", 0.6657, 0.6673, 0.0154], ["N", 0.8332, 0.9962, 0.013], ["N", 0.6676, 0.1645, 0.0119], ["N", 0.8303, 0.4918, 0.0138], ["N", 0.9974, 0.8259, 0.0139], ["N", 0.0048, 0.3368, 0.0112], ["Ga", 0.1661, 0.6633, 0.0548], ["Ga", 0.3362, 0.9995, 0.0554], ["Ga", 0.1639, 0.1662, 0.0547], ["Ga", 0.3309, 0.499, 0.0546], ["Ga", 0.4995, 0.8326, 0.0532], ["Ga", 0.5032, 0.3344, 0.0556], ["Ga", 0.6684, 0.6691, 0.0554], ["Ga", 0.8327, 0.0, 0.0536], ["Ga", 0.6675, 0.1667, 0.0526], ["Ga", 0.8335, 0.4984, 0.0536], ["Ga", 0.9976, 0.8322, 0.0548], ["Ga", 0.9999, 0.334, 0.0525], ["N", 0.0, 0.5, 0.0673], ["N", 0.1667, 0.8333, 0.0673], ["N", 0.0, 0.0, 0.0673], ["N", 0.1667, 0.3333, 0.0673], ["N", 0.3333, 0.6667, 0.0673], ["N", 0.3333, 0.1667, 0.0673], ["N", 0.5, 0.5, 0.0673], ["N", 0.6667, 0.8333, 0.0673], ["N", 0.5, 0.0, 0.0673], ["N", 0.6667, 0.3333, 0.0673], ["N", 0.8333, 0.6667, 0.0673], ["N", 0.8333, 0.1667, 0.0673], ["Ga", 0.0, 0.5, 0.108], ["Ga", 0.1667, 0.8333, 0.108], ["Ga", 0.0, 0.0, 0.108], ["Ga", 0.1667, 0.3333, 0.108], ["Ga", 0.3333, 0.6667, 0.108], ["Ga", 0.3333, 0.1667, 0.108], ["Ga", 0.5, 0.5, 0.108], ["Ga", 0.6667, 0.8333, 0.108], ["Ga", 0.5, 0.0, 0.108], ["Ga", 0.6667, 0.3333, 0.108], ["Ga", 0.8333, 0.6667, 0.108], ["Ga", 0.8333, 0.1667, 0.108], ["N", 0.1667, 0.6667, 0.1213], ["N", 0.3333, 1.0, 0.1213], ["N", 0.1667, 0.1667, 0.1213], ["N", 0.3333, 0.5, 0.1213], ["N", 0.5, 0.8333, 0.1213], ["N", 0.5, 0.3333, 0.1213], ["N", 0.6667, 0.6667, 0.1213], ["N", 0.8333, 1.0, 0.1213], ["N", 0.6667, 0.1667, 0.1213], ["N", 0.8333, 0.5, 0.1213], ["N", 0.0, 0.8333, 0.1213], ["N", 1.0, 0.3333, 0.1213], ["Ga", 0.1667, 0.6667, 0.162], ["Ga", 0.3333, 1.0, 0.162], ["Ga", 0.1667, 0.1667, 0.162], ["Ga", 0.3333, 0.5, 0.162], ["Ga", 0.5, 0.8333, 0.162], ["Ga", 0.5, 0.3333, 0.162], ["Ga", 0.6667, 0.6667, 0.162], ["Ga", 0.8333, 1.0, 0.162], ["Ga", 0.6667, 0.1667, 0.162], ["Ga", 0.8333, 0.5, 0.162], ["Ga", 0.0, 0.8333, 0.162], ["Ga", 1.0, 0.3333, 0.162], ["N", 0.0, 0.5, 0.1753], ["N", 0.1667, 0.8333, 0.1753], ["N", 0.0, 0.0, 0.1753], ["N", 0.1667, 0.3333, 0.1753], ["N", 0.3333, 0.6667, 0.1753], ["N", 0.3333, 0.1667, 0.1753], ["N", 0.5, 0.5, 0.1753], ["N", 0.6667, 0.8333, 0.1753], ["N", 0.5, 0.0, 0.1753], ["N", 0.6667, 0.3333, 0.1753], ["N", 0.8333, 0.6667, 0.1753], ["N", 0.8333, 0.1667, 0.1753], ["Ga", 0.0, 0.5, 0.216], ["Ga", 0.1667, 0.8333, 0.216], ["Ga", 0.0, 0.0, 0.216], ["Ga", 0.1667, 0.3333, 0.216], ["Ga", 0.3333, 0.6667, 0.216], ["Ga", 0.3333, 0.1667, 0.216], ["Ga", 0.5, 0.5, 0.216], ["Ga", 0.6667, 0.8333, 0.216], ["Ga", 0.5, 0.0, 0.216], ["Ga", 0.6667, 0.3333, 0.216], ["Ga", 0.8333, 0.6667, 0.216], ["Ga", 0.8333, 0.1667, 0.216], ["N", 0.1667, 0.6667, 0.2293], ["N", 0.3333, 1.0, 0.2293], ["N", 0.1667, 0.1667, 0.2293], ["N", 0.3333, 0.5, 0.2293], ["N", 0.5, 0.8333, 0.2293], ["N", 0.5, 0.3333, 0.2293], ["N", 0.6667, 0.6667, 0.2293], ["N", 0.8333, 1.0, 0.2293], ["N", 0.6667, 0.1667, 0.2293], ["N", 0.8333, 0.5, 0.2293], ["N", 0.0, 0.8333, 0.2293], ["N", 1.0, 0.3333, 0.2293], ["H", 0.3333, 1.0, 0.2505], ["H", 0.1667, 0.1667, 0.2505], ["H", 0.3333, 0.5, 0.2505], ["H", 0.5, 0.8333, 0.2505], ["H", 0.6667, 0.6667, 0.2505], ["H", 0.6667, 0.1667, 0.2505], ["H", 0.8333, 0.5, 0.2505], ["H", 0.0, 0.8333, 0.2505], ["H", 1.0, 0.3333, 0.2505], ["O", 0.511, 0.9844, 0.959], ["O", 0.5724, 0.2658, 0.8259], ["Dy", 0.8765, 0.5015, 0.8861], ["Dy", 0.0405, 0.8784, 0.641], ["N", 0.081, 0.2438, 0.714], ["N", 0.4891, 0.3881, 0.7096], ["Dy", 0.7854, 0.2589, 0.7666], ["Dy", 0.0461, 0.4174, 0.7011], ["Dy", 0.3559, 0.5534, 0.8813], ["Dy", 0.867, 0.5383, 0.6438], ["Dy", 0.0352, 0.393, 0.8186], ["O", 0.4599, 0.0282, 0.864], ["Dy", 0.6466, 0.6354, 0.7046], ["O", 0.6795, 0.0527, 0.7888], ["O", 0.311, 0.2854, 0.7748], ["N", 0.7935, 0.6306, 0.9631], ["O", 0.0199, 0.5518, 0.9602], ["N", 0.4901, 0.6748, 0.8422], ["O", 0.7108, 0.0782, 0.844], ["Dy", 0.2662, 0.916, 0.8915], ["O", 0.171, 0.5513, 0.736], ["Dy", 0.8295, 0.9492, 0.935], ["O", 0.9703, 0.2302, 0.7836], ["O", 0.0098, 0.063, 0.9044], ["Dy", 0.3587, 0.5209, 0.6445], ["Dy", 0.1182, 0.8591, 0.7082], ["Dy", 0.2755, 0.0244, 0.7698], ["O", 0.0436, 0.7167, 0.897], ["O", 0.6054, 0.9481, 0.7286], ["N", 0.9265, 0.478, 0.7892], ["O", 0.7516, 0.5549, 0.7377], ["N", 0.0493, 0.5611, 0.6228], ["O", 0.6213, 0.309, 0.9606], ["Dy", 0.3974, 0.7066, 0.7061], ["Dy", 0.2666, 0.2191, 0.7036], ["Dy", 0.7169, 0.3816, 0.7084], ["O", 0.4987, 0.6202, 0.9153], ["O", 0.8667, 0.3772, 0.6731], ["N", 0.8727, 0.3333, 0.9115], ["Dy", 0.7205, 0.1863, 0.6503], ["Dy", 0.8881, 0.2045, 0.8791], ["Dy", 0.8585, 0.7505, 0.76], ["O", 0.6513, 0.8141, 0.9618], ["O", 0.205, 0.9339, 0.9352], ["O", 0.808, 0.9015, 0.8517], ["O", 0.8843, 0.3905, 0.8502], ["O", 0.5707, 0.1897, 0.6792], ["N", 0.6663, 0.0191, 0.6139], ["Dy", 0.1689, 0.193, 0.87], ["Dy", 0.8471, 0.048, 0.8142], ["O", 0.8472, 0.8519, 0.7226], ["O", 0.3729, 0.694, 0.6202], ["Dy", 0.5286, 0.3956, 0.756], ["O", 0.0342, 0.7192, 0.6712], ["O", 0.0029, 0.9697, 0.9622], ["O", 0.8249, 0.6357, 0.8488], ["O", 0.2179, 0.888, 0.6211], ["Dy", 0.7689, 0.4622, 0.8195], ["Dy", 0.6462, 0.5587, 0.9293], ["O", 0.3003, 0.6215, 0.9622], ["Dy", 0.5624, 0.8413, 0.7684], ["O", 0.3164, 0.8507, 0.6984], ["N", 0.0865, 0.8247, 0.7579], ["N", 0.2313, 0.5129, 0.7954], ["Dy", 0.1453, 0.6531, 0.7727], ["Dy", 0.3918, 0.4663, 0.8137], ["Dy", 0.8488, 0.0539, 0.7139], ["O", 0.1623, 0.3491, 0.6228], ["O", 0.5106, 0.4841, 0.6221], ["O", 0.3751, 0.775, 0.8954], ["Dy", 0.9406, 0.838, 0.875], ["Dy", 0.2181, 0.7174, 0.6467], ["Dy", 0.7151, 0.8735, 0.6422], ["O", 0.1759, 0.2946, 0.9606], ["O", 0.6543, 0.4228, 0.8956], ["O", 0.7102, 0.5183, 0.6752], ["Dy", 0.4954, 0.2625, 0.8698], ["O", 0.2342, 0.5589, 0.6764], ["N", 0.9578, 0.0096, 0.6234], ["O", 0.019, 0.2053, 0.8408], ["O", 0.7008, 0.0098, 0.9071], ["O", 0.372, 0.3629, 0.8538], ["O", 0.8265, 0.7626, 0.9143], ["O", 0.8377, 0.7064, 0.6235], ["O", 0.8356, 0.2655, 0.7239], ["Dy", 0.0018, 0.7409, 0.9418], ["O", 0.3711, 0.8975, 0.7841], ["O", 0.289, 0.0557, 0.7264], ["N", 0.553, 0.7175, 0.6731], ["O", 0.1494, 0.9771, 0.8613], ["Dy", 0.1636, 0.3533, 0.7595], ["O", 0.7597, 0.8452, 0.7888], ["Dy", 0.1851, 0.1229, 0.9353], ["Dy", 0.5771, 0.8929, 0.8704], ["Dy", 0.693, 0.712, 0.828], ["Dy", 0.5206, 0.3511, 0.656], ["O", 0.6765, 0.3297, 0.6241], ["Dy", 0.6887, 0.1836, 0.9375], ["Dy", 0.0748, 0.4022, 0.9362], ["O", 0.3269, 0.1672, 0.8997], ["O", 0.8222, 0.0677, 0.6693], ["O", 0.3011, 0.2912, 0.6609], ["O", 0.8501, 0.1627, 0.9603], ["O", 0.6144, 0.5284, 0.7981], ["O", 0.5125, 0.6619, 0.7404], ["Dy", 0.4894, 0.0567, 0.7167], ["Dy", 0.4615, 0.7796, 0.9381], ["N", 0.1489, 0.3701, 0.8936], ["Dy", 0.0651, 0.1798, 0.6523], ["Dy", 0.5328, 0.0614, 0.8195], ["N", 0.5731, 0.2231, 0.7519], ["O", 0.1048, 0.0143, 0.6784]]}, "structure_after_r2scan": {"lattice_angstrom": [[9.567, 5.524, 0.0], [-9.567, 5.524, 0.0], [0.0, 0.0, 48.102]], "sites_fractional": [["Ga", 0.0053, 0.5072, 0.5862], ["Ga", 0.1752, 0.837, 0.5836], ["Ga", 0.9943, 0.0034, 0.5855], ["Ga", 0.1611, 0.3351, 0.5854], ["Ga", 0.3329, 0.6672, 0.5827], ["Ga", 0.3345, 0.1674, 0.5766], ["Ga", 0.5, 0.5005, 0.585], ["Ga", 0.6645, 0.8499, 0.58], ["Ga", 0.5193, 0.0015, 0.5843], ["Ga", 0.6685, 0.3357, 0.5846], ["Ga", 0.8335, 0.6766, 0.5852], ["Ga", 0.819, 0.1522, 0.5835], ["N", 0.1701, 0.671, 0.569], ["N", 0.3461, 0.0047, 0.5707], ["N", 0.1662, 0.1683, 0.5709], ["N", 0.3319, 0.4977, 0.5707], ["N", 0.4941, 0.8319, 0.5675], ["N", 0.5027, 0.3363, 0.5702], ["N", 0.6642, 0.6744, 0.5717], ["N", 0.8364, 0.0024, 0.5673], ["N", 0.6678, 0.1745, 0.5688], ["N", 0.8316, 0.5064, 0.5718], ["N", 0.0055, 0.8394, 0.5714], ["N", 0.9911, 0.3291, 0.5719], ["Ga", 0.1668, 0.6667, 0.5294], ["Ga", 0.3354, 0.9985, 0.5293], ["Ga", 0.1642, 0.167, 0.5294], ["Ga", 0.333, 0.4995, 0.5301], ["Ga", 0.4983, 0.8327, 0.5281], ["Ga", 0.5027, 0.3356, 0.529], ["Ga", 0.6667, 0.6677, 0.5301], ["Ga", 0.8345, 0.001, 0.528], ["Ga", 0.667, 0.168, 0.529], ["Ga", 0.8339, 0.5012, 0.5308], ["Ga", 0.0005, 0.834, 0.5305], ["Ga", 0.998, 0.3329, 0.5307], ["N", 0.0, 0.5, 0.516], ["N", 0.1667, 0.8333, 0.516], ["N", 0.0, 0.0, 0.516], ["N", 0.1667, 0.3333, 0.516], ["N", 0.3333, 0.6667, 0.516], ["N", 0.3333, 0.1667, 0.516], ["N", 0.5, 0.5, 0.516], ["N", 0.6667, 0.8333, 0.516], ["N", 0.5, 0.0, 0.516], ["N", 0.6667, 0.3333, 0.516], ["N", 0.8333, 0.6667, 0.516], ["N", 0.8333, 0.1667, 0.516], ["Ga", 0.0, 0.5, 0.4753], ["Ga", 0.1667, 0.8333, 0.4753], ["Ga", 0.0, 0.0, 0.4753], ["Ga", 0.1667, 0.3333, 0.4753], ["Ga", 0.3333, 0.6667, 0.4753], ["Ga", 0.3333, 0.1667, 0.4753], ["Ga", 0.5, 0.5, 0.4753], ["Ga", 0.6667, 0.8333, 0.4753], ["Ga", 0.5, 0.0, 0.4753], ["Ga", 0.6667, 0.3333, 0.4753], ["Ga", 0.8333, 0.6667, 0.4753], ["Ga", 0.8333, 0.1667, 0.4753], ["N", 0.1667, 0.6667, 0.462], ["N", 0.3333, 1.0, 0.462], ["N", 0.1667, 0.1667, 0.462], ["N", 0.3333, 0.5, 0.462], ["N", 0.5, 0.8333, 0.462], ["N", 0.5, 0.3333, 0.462], ["N", 0.6667, 0.6667, 0.462], ["N", 0.8333, 1.0, 0.462], ["N", 0.6667, 0.1667, 0.462], ["N", 0.8333, 0.5, 0.462], ["N", 0.0, 0.8333, 0.462], ["N", 1.0, 0.3333, 0.462], ["Ga", 0.1667, 0.6667, 0.4213], ["Ga", 0.3333, 1.0, 0.4213], ["Ga", 0.1667, 0.1667, 0.4213], ["Ga", 0.3333, 0.5, 0.4213], ["Ga", 0.5, 0.8333, 0.4213], ["Ga", 0.5, 0.3333, 0.4213], ["Ga", 0.6667, 0.6667, 0.4213], ["Ga", 0.8333, 1.0, 0.4213], ["Ga", 0.6667, 0.1667, 0.4213], ["Ga", 0.8333, 0.5, 0.4213], ["Ga", 0.0, 0.8333, 0.4213], ["Ga", 1.0, 0.3333, 0.4213], ["N", 0.0, 0.5, 0.408], ["N", 0.1667, 0.8333, 0.408], ["N", 0.0, 0.0, 0.408], ["N", 0.1667, 0.3333, 0.408], ["N", 0.3333, 0.6667, 0.408], ["N", 0.3333, 0.1667, 0.408], ["N", 0.5, 0.5, 0.408], ["N", 0.6667, 0.8333, 0.408], ["N", 0.5, 0.0, 0.408], ["N", 0.6667, 0.3333, 0.408], ["N", 0.8333, 0.6667, 0.408], ["N", 0.8333, 0.1667, 0.408], ["Ga", 0.0, 0.5, 0.3673], ["Ga", 0.1667, 0.8333, 0.3673], ["Ga", 0.0, 0.0, 0.3673], ["Ga", 0.1667, 0.3333, 0.3673], ["Ga", 0.3333, 0.6667, 0.3673], ["Ga", 0.3333, 0.1667, 0.3673], ["Ga", 0.5, 0.5, 0.3673], ["Ga", 0.6667, 0.8333, 0.3673], ["Ga", 0.5, 0.0, 0.3673], ["Ga", 0.6667, 0.3333, 0.3673], ["Ga", 0.8333, 0.6667, 0.3673], ["Ga", 0.8333, 0.1667, 0.3673], ["N", 0.1667, 0.6667, 0.354], ["N", 0.3333, 1.0, 0.354], ["N", 0.1667, 0.1667, 0.354], ["N", 0.3333, 0.5, 0.354], ["N", 0.5, 0.8333, 0.354], ["N", 0.5, 0.3333, 0.354], ["N", 0.6667, 0.6667, 0.354], ["N", 0.8333, 1.0, 0.354], ["N", 0.6667, 0.1667, 0.354], ["N", 0.8333, 0.5, 0.354], ["N", 0.0, 0.8333, 0.354], ["N", 1.0, 0.3333, 0.354], ["H", 0.3333, 1.0, 0.3328], ["H", 0.1667, 0.1667, 0.3328], ["H", 0.3333, 0.5, 0.3328], ["H", 0.5, 0.8333, 0.3328], ["H", 0.6667, 0.6667, 0.3328], ["H", 0.6667, 0.1667, 0.3328], ["H", 0.8333, 0.5, 0.3328], ["H", 0.0, 0.8333, 0.3328], ["H", 1.0, 0.3333, 0.3328], ["Ga", 0.9981, 0.5074, 0.9973], ["Ga", 0.1679, 0.831, 0.0062], ["Ga", 0.9943, 0.99, 0.9994], ["Ga", 0.1684, 0.3281, 0.9971], ["Ga", 0.3274, 0.6576, 0.999], ["Ga", 0.3376, 0.1682, 0.0063], ["Ga", 0.5089, 0.5052, 0.0038], ["Ga", 0.661, 0.8284, 0.9988], ["Ga", 0.5049, 0.9977, 0.997], ["Ga", 0.6643, 0.3335, 0.9969], ["Ga", 0.8195, 0.6522, 0.9994], ["Ga", 0.8367, 0.1667, 0.9982], ["N", 0.1667, 0.6649, 0.0142], ["N", 0.3374, 0.9999, 0.0127], ["N", 0.1644, 0.1591, 0.0129], ["N", 0.3338, 0.493, 0.0127], ["N", 0.4942, 0.8278, 0.0128], ["N", 0.5014, 0.3354, 0.0144], ["N", 0.6667, 0.6712, 0.0156], ["N", 0.8318, 0.9971, 0.0125], ["N", 0.6679, 0.1648, 0.0121], ["N", 0.8295, 0.4913, 0.0138], ["N", 0.9968, 0.8247, 0.0131], ["N", 0.005, 0.3377, 0.0109], ["Ga", 0.1662, 0.664, 0.0545], ["Ga", 0.3359, 0.9996, 0.0549], ["Ga", 0.1645, 0.1663, 0.0541], ["Ga", 0.3327, 0.499, 0.0536], ["Ga", 0.4995, 0.8326, 0.053], ["Ga", 0.5029, 0.3354, 0.0552], ["Ga", 0.6675, 0.6687, 0.0551], ["Ga", 0.8319, 0.9998, 0.0531], ["Ga", 0.6676, 0.1669, 0.0525], ["Ga", 0.8331, 0.4981, 0.0534], ["Ga", 0.9976, 0.8317, 0.0541], ["Ga", 0.0, 0.3343, 0.0522], ["N", 0.0, 0.5, 0.0673], ["N", 0.1667, 0.8333, 0.0673], ["N", 0.0, 0.0, 0.0673], ["N", 0.1667, 0.3333, 0.0673], ["N", 0.3333, 0.6667, 0.0673], ["N", 0.3333, 0.1667, 0.0673], ["N", 0.5, 0.5, 0.0673], ["N", 0.6667, 0.8333, 0.0673], ["N", 0.5, 0.0, 0.0673], ["N", 0.6667, 0.3333, 0.0673], ["N", 0.8333, 0.6667, 0.0673], ["N", 0.8333, 0.1667, 0.0673], ["Ga", 0.0, 0.5, 0.108], ["Ga", 0.1667, 0.8333, 0.108], ["Ga", 0.0, 0.0, 0.108], ["Ga", 0.1667, 0.3333, 0.108], ["Ga", 0.3333, 0.6667, 0.108], ["Ga", 0.3333, 0.1667, 0.108], ["Ga", 0.5, 0.5, 0.108], ["Ga", 0.6667, 0.8333, 0.108], ["Ga", 0.5, 0.0, 0.108], ["Ga", 0.6667, 0.3333, 0.108], ["Ga", 0.8333, 0.6667, 0.108], ["Ga", 0.8333, 0.1667, 0.108], ["N", 0.1667, 0.6667, 0.1213], ["N", 0.3333, 1.0, 0.1213], ["N", 0.1667, 0.1667, 0.1213], ["N", 0.3333, 0.5, 0.1213], ["N", 0.5, 0.8333, 0.1213], ["N", 0.5, 0.3333, 0.1213], ["N", 0.6667, 0.6667, 0.1213], ["N", 0.8333, 1.0, 0.1213], ["N", 0.6667, 0.1667, 0.1213], ["N", 0.8333, 0.5, 0.1213], ["N", 0.0, 0.8333, 0.1213], ["N", 1.0, 0.3333, 0.1213], ["Ga", 0.1667, 0.6667, 0.162], ["Ga", 0.3333, 1.0, 0.162], ["Ga", 0.1667, 0.1667, 0.162], ["Ga", 0.3333, 0.5, 0.162], ["Ga", 0.5, 0.8333, 0.162], ["Ga", 0.5, 0.3333, 0.162], ["Ga", 0.6667, 0.6667, 0.162], ["Ga", 0.8333, 1.0, 0.162], ["Ga", 0.6667, 0.1667, 0.162], ["Ga", 0.8333, 0.5, 0.162], ["Ga", 0.0, 0.8333, 0.162], ["Ga", 1.0, 0.3333, 0.162], ["N", 0.0, 0.5, 0.1753], ["N", 0.1667, 0.8333, 0.1753], ["N", 0.0, 0.0, 0.1753], ["N", 0.1667, 0.3333, 0.1753], ["N", 0.3333, 0.6667, 0.1753], ["N", 0.3333, 0.1667, 0.1753], ["N", 0.5, 0.5, 0.1753], ["N", 0.6667, 0.8333, 0.1753], ["N", 0.5, 0.0, 0.1753], ["N", 0.6667, 0.3333, 0.1753], ["N", 0.8333, 0.6667, 0.1753], ["N", 0.8333, 0.1667, 0.1753], ["Ga", 0.0, 0.5, 0.216], ["Ga", 0.1667, 0.8333, 0.216], ["Ga", 0.0, 0.0, 0.216], ["Ga", 0.1667, 0.3333, 0.216], ["Ga", 0.3333, 0.6667, 0.216], ["Ga", 0.3333, 0.1667, 0.216], ["Ga", 0.5, 0.5, 0.216], ["Ga", 0.6667, 0.8333, 0.216], ["Ga", 0.5, 0.0, 0.216], ["Ga", 0.6667, 0.3333, 0.216], ["Ga", 0.8333, 0.6667, 0.216], ["Ga", 0.8333, 0.1667, 0.216], ["N", 0.1667, 0.6667, 0.2293], ["N", 0.3333, 1.0, 0.2293], ["N", 0.1667, 0.1667, 0.2293], ["N", 0.3333, 0.5, 0.2293], ["N", 0.5, 0.8333, 0.2293], ["N", 0.5, 0.3333, 0.2293], ["N", 0.6667, 0.6667, 0.2293], ["N", 0.8333, 1.0, 0.2293], ["N", 0.6667, 0.1667, 0.2293], ["N", 0.8333, 0.5, 0.2293], ["N", 0.0, 0.8333, 0.2293], ["N", 1.0, 0.3333, 0.2293], ["H", 0.3333, 1.0, 0.2505], ["H", 0.1667, 0.1667, 0.2505], ["H", 0.3333, 0.5, 0.2505], ["H", 0.5, 0.8333, 0.2505], ["H", 0.6667, 0.6667, 0.2505], ["H", 0.6667, 0.1667, 0.2505], ["H", 0.8333, 0.5, 0.2505], ["H", 0.0, 0.8333, 0.2505], ["H", 1.0, 0.3333, 0.2505], ["O", 0.503, 0.979, 0.9596], ["O", 0.556, 0.2609, 0.8258], ["Dy", 0.8563, 0.5027, 0.8864], ["Dy", 0.0337, 0.8707, 0.6412], ["N", 0.0657, 0.2357, 0.7127], ["N", 0.4761, 0.3836, 0.7088], ["Dy", 0.7688, 0.2511, 0.7668], ["Dy", 0.0307, 0.409, 0.7008], ["Dy", 0.333, 0.5573, 0.8813], ["Dy", 0.8531, 0.5287, 0.6445], ["Dy", 0.017, 0.3843, 0.8181], ["O", 0.4423, 0.025, 0.8642], ["Dy", 0.6319, 0.628, 0.7051], ["O", 0.6619, 0.0486, 0.7897], ["O", 0.2799, 0.2506, 0.7669], ["N", 0.7614, 0.6053, 0.9638], ["O", 0.013, 0.5572, 0.9605], ["N", 0.4719, 0.6729, 0.8419], ["O", 0.6922, 0.0758, 0.8444], ["Dy", 0.2485, 0.915, 0.8915], ["O", 0.1527, 0.5415, 0.7359], ["Dy", 0.817, 0.9528, 0.9349], ["O", 0.9538, 0.2199, 0.7839], ["O", 0.0003, 0.0529, 0.9051], ["Dy", 0.351, 0.5131, 0.6455], ["Dy", 0.1062, 0.8463, 0.7081], ["Dy", 0.2529, 0.0136, 0.7692], ["O", 0.024, 0.7177, 0.8975], ["O", 0.5981, 0.9488, 0.7297], ["N", 0.9083, 0.4672, 0.7893], ["O", 0.7342, 0.5504, 0.7383], ["N", 0.037, 0.5552, 0.6228], ["O", 0.5917, 0.2818, 0.9626], ["Dy", 0.3796, 0.6933, 0.7066], ["Dy", 0.2531, 0.209, 0.7057], ["Dy", 0.7036, 0.3748, 0.7099], ["O", 0.4847, 0.6289, 0.9132], ["O", 0.85, 0.3623, 0.6725], ["N", 0.8535, 0.3358, 0.912], ["Dy", 0.7052, 0.1747, 0.6509], ["Dy", 0.8698, 0.2128, 0.8782], ["Dy", 0.84, 0.7463, 0.7598], ["O", 0.6389, 0.808, 0.961], ["O", 0.1898, 0.926, 0.9362], ["O", 0.7835, 0.8956, 0.8532], ["O", 0.867, 0.3891, 0.8508], ["O", 0.5575, 0.18, 0.6797], ["N", 0.6625, 0.0019, 0.6124], ["Dy", 0.1506, 0.1925, 0.8708], ["Dy", 0.827, 0.0423, 0.8149], ["O", 0.8275, 0.8457, 0.7228], ["O", 0.3616, 0.6832, 0.6202], ["Dy", 0.5097, 0.3883, 0.7558], ["O", 0.0226, 0.7069, 0.671], ["O", 0.9862, 0.9607, 0.9619], ["O", 0.8134, 0.6371, 0.8482], ["O", 0.2121, 0.881, 0.6211], ["Dy", 0.7522, 0.4582, 0.8194], ["Dy", 0.6284, 0.5661, 0.9281], ["O", 0.294, 0.6199, 0.9623], ["Dy", 0.5451, 0.838, 0.7688], ["O", 0.3041, 0.8396, 0.6983], ["N", 0.0673, 0.813, 0.7573], ["N", 0.2118, 0.5017, 0.7948], ["Dy", 0.1252, 0.6407, 0.7724], ["Dy", 0.3799, 0.4771, 0.8157], ["Dy", 0.834, 0.0488, 0.7144], ["O", 0.1556, 0.3417, 0.623], ["O", 0.499, 0.471, 0.6226], ["O", 0.3554, 0.7732, 0.895], ["Dy", 0.9246, 0.8384, 0.8754], ["Dy", 0.207, 0.7064, 0.6472], ["Dy", 0.7081, 0.8639, 0.6439], ["O", 0.1653, 0.2911, 0.96], ["O", 0.6347, 0.4281, 0.8946], ["O", 0.6999, 0.5138, 0.6762], ["Dy", 0.4774, 0.2614, 0.8697], ["O", 0.2212, 0.5483, 0.6763], ["N", 0.9565, 0.0063, 0.6234], ["O", 0.9993, 0.1989, 0.8415], ["O", 0.6858, 0.01, 0.9073], ["O", 0.3525, 0.3596, 0.8543], ["O", 0.8112, 0.7613, 0.9154], ["O", 0.8287, 0.7006, 0.6236], ["O", 0.828, 0.2629, 0.7246], ["Dy", 0.9805, 0.7379, 0.9422], ["O", 0.3606, 0.8937, 0.7819], ["O", 0.2765, 0.0413, 0.726], ["N", 0.5384, 0.7094, 0.6731], ["O", 0.1316, 0.9742, 0.8609], ["Dy", 0.1435, 0.3404, 0.7591], ["O", 0.7424, 0.8404, 0.7897], ["Dy", 0.172, 0.1163, 0.9357], ["Dy", 0.5632, 0.8917, 0.8707], ["Dy", 0.6788, 0.7098, 0.8283], ["Dy", 0.5074, 0.3418, 0.6582], ["O", 0.6662, 0.3183, 0.624], ["Dy", 0.6745, 0.1782, 0.9376], ["Dy", 0.0535, 0.3951, 0.9364], ["O", 0.3096, 0.1591, 0.8996], ["O", 0.8076, 0.0559, 0.6696], ["O", 0.2881, 0.28, 0.6621], ["O", 0.8433, 0.1644, 0.9597], ["O", 0.5945, 0.5228, 0.7989], ["O", 0.4975, 0.6572, 0.7407], ["Dy", 0.476, 0.0474, 0.7169], ["Dy", 0.4466, 0.7802, 0.9377], ["N", 0.1274, 0.3676, 0.8937], ["Dy", 0.0578, 0.1738, 0.6536], ["Dy", 0.5128, 0.0551, 0.8199], ["N", 0.5681, 0.228, 0.7493], ["O", 0.0935, 0.0024, 0.6789]]}, "definitions": "The barrier for holes is the channel's valence edge less the insulator's, and that for electrons is the insulator's conduction edge less the channel's. By our own rule, the glass's valence edge passes over one filled level for every 20 anions, which in oxides usually puts it 0.2 to 0.7 eV under the highest, and with nitrogen can put it further. Its conduction edge passes over up to as many empty levels that are spread over fewer than ten atoms.", "run_times": ["r²SCAN and HSE06 on the channel's crystal in our DFT code (4 atoms): 11 s on 16 vCPUs (Intel Xeon).", "melt, quench and vibrations of the glass with PET-MAD, 6 runs (97 atoms): 1,680 to 1,815 s each on 4 vCPUs (AMD EPYC).", "r²SCAN relaxation of the glass in our DFT code, 6 runs (97 atoms): 115 to 648 s each on 16 vCPUs (AMD EPYC, Intel Xeon).", "levels of the glass in our DFT code, once with HSE06 and twice with dielectric-dependent PBE0, 6 runs (97 atoms): 254 to 353 s each on 16 vCPUs (AMD EPYC).", "melt and quench of the insulator on the channel with PET-MAD, 10 runs (280 atoms): 1,324 to 10,022 s each on 16 vCPUs (AMD EPYC, Intel Xeon).", "r²SCAN relaxation of the stack in our DFT code, 10 runs (370 atoms): 465 to 1,111 s each on 16 vCPUs (AMD EPYC, Intel Xeon)."]}